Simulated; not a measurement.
{"formula": "Cu2InAlS4", "space_group": "I-4", "property": "point defect", "of": {"defect": "S vacancy"}, "method": {"name": "r²SCAN supercell at one k-point, searched from several starting structures in PBEsol, corrected for its size, and set against HSE06's band edges", "program": "VASP 6.6.1, with our DFT code for the band edges and the permittivity, and pydefect 0.10.1 for the correction", "known_error": "Seven anion vacancies' levels were 0.6 eV from measured ones on average; formation energies were 0.5 eV off for Schottky and Frenkel pairs, nearly all in halides, and a like calculation of neutral oxygen vacancies was 0.8 eV off."}, "notes": ["Charges from +2 to −2 were calculated, in a supercell of 48 atoms whose images lie 10.1 Å apart. There, at one mean-value k-point, away from Γ, VASP relaxed 13 defect structures with PBEsol, and then, with r²SCAN, the best at each charge that the defect held. A relaxation stops, often at its first step in the second functional, once it is predicted to gain under 4 meV more in the first or 8 meV in the second, and that gain is counted. One that runs out of steps may have up to 50 meV left. The size correction (after Kumagai and Oba) uses a static permittivity of 9.2 to 9.7 by axis.", "Only the nearest neighbours are listed, so longer bonds may be left out.", "The remaining notes are on the crystal's structure and ground state.", "r²SCAN puts Cu's and Ag's filled d levels too high, so such a compound's gap is typically 0.6 to 1.1 eV too narrow, and can close."], "values": {"host_band_gap_eV": 2.06, "stable_charges": [0], "transition_levels": [], "formation_energy_with_fermi_level_at_valence_band_top_eV": {"0": 1.65, "-1": 3.82, "-2": 5.94}, "formation_energy_with_fermi_level_in_mid_gap_eV": 1.65, "growth_for_these_energies": {"favours_the_defect": "most", "chemical_potentials_from_elements_at_0_K_eV": {"S": -1.16}, "in_equilibrium_with": ["elemental Cu", "solid CuInS₂ from the Materials Project", "solid InS from the Materials Project"]}, "opposite_growth": {"chemical_potentials_from_elements_at_0_K_eV": {"S": -0.05}, "in_equilibrium_with": ["solid CuInS₂ from the Materials Project", "solid Cu₂InS₃ from Alexandria", "solid CuIn₅S₈ from the Materials Project"], "adds_to_formation_energy_eV": 1.11}}, "structure": {"cell": {"a": 5.406, "c": 10.805}, "sites": [["Cu", "2a", 0, 0, 0], ["Cu", "2c", 0, 0.5, 0.25], ["In", "2b", 0, 0, 0.5], ["Al", "2d", 0, 0.5, 0.75], ["S", "8g", 0.2319, 0.2399, 0.8674]], "relaxed_in": "r²SCAN", "starting_structure": "a calculated one from the Materials Project"}, "ground_state": {"method": "r²SCAN", "program": "our DFT code", "energy_above_hull_meV_per_atom": 5, "magnetic_order": "none"}, "notes_on_the_results": {"notes": ["Aligned by the mean electrostatic potential, HSE06's valence-band top lies 0.77 eV below r²SCAN's, and its conduction-band bottom 0.10 eV above r²SCAN's, whose gap is 1.19 eV with the supercell's settings. Unless it is said below, a deep level stays put while those edges move, so its depth changes by that edge's shift.", "The defect is neutral at every Fermi level, with no level in the gap. No negative state was found to be stable in the gap (though the crossing (0/−1) lies only 0.10 eV inside the conduction band).", "At a charge of 0, its nearest Al (at first 2.27 Å away) moves about 0.1 Å inwards, its 2 nearest Cu (at first 2.31 Å away) move about 0.55 Å outwards, and its nearest In (at first 2.48 Å away) moves about 0.75 Å inwards.", "At a charge of −2 it or the atoms near it can rearrange, but the best such structure that was found misses being stable by 0.16 eV where it comes nearest: one Cu atom nearby moves 1.8 Å towards the site, and then has 1 S at 2.25 Å, 1 Al at 2.39 Å, 1 In at 2.57 Å and 1 Cu at 2.68 Å.", "These energies put the crystal 5 meV per atom above its competing phases of other formulas, which is within the functional's error, so it is taken as level with them, which narrows the chemical potentials' range or fixes them."]}, "run_times": {"this_property": ["Our DFT code, r²SCAN single point (8 atoms, 75 k-points): 6 s on 4 vCPUs (Intel Xeon 6975P-C).", "Our DFT code, HSE06 single point (8 atoms, 5×5×5 k-mesh): 42 s on 16 vCPUs (AMD EPYC).", "Our DFT code, r²SCAN single point with band energies (8 atoms, 128 k-points, bands at 4 k-points): 8 s on 4 vCPUs (AMD EPYC).", "Our DFT code, r²SCAN DFPT Γ-point phonons, permittivity and Born charges with their ground state (8 atoms, 128 k-points, further k-points of its own for the field's response): 32 s on 16 vCPUs (AMD EPYC 9R45).", "pydefect, finite-size charge corrections, 11 runs: 2 to 3 s each on 4 vCPUs (AMD EPYC), summing to 25 s.", "Its runs, timed or not, include those on the perfect crystal, and any on an element, but not those behind its hull of competing phases."]}}